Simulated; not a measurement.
{"material": "amorphous Al₀.₇Si₀.₃O₁.₆₅ on Si", "family": "amorphous insulators on silicon, germanium and other cubic channels", "design": {"channel": "Si", "host": "Al", "guest": "Si", "share": 0.3, "nitrogen": 0}, "what": "one cell of amorphous Al₀.₇Si₀.₃O₁.₆₅", "formula": "Al32O76Si14", "method": "Quenched from the melt with the learned potential PET-MAD, which also gave the vibrations, and relaxed with its cell in r²SCAN (our DFT code). The gap with vibrations is from one snapshot, so its difference from the gap at rest is noisy. A gap is at Γ. It passes over one filled level for every 20 anions, and up to as many empty ones that are spread over fewer than ten atoms. Our DFT code is version 0.2.0, and VASP is version 6.6.1, in our patched build r10. PET-MAD gives forces in two ways, as the gradient of its energy and by a quicker direct prediction, which needn't agree with it. This cell was quenched with the gradient, and the glasses in the method's own check against measurements with the direct forces. The optical permittivity is from r²SCAN in VASP.", "check_against_measurements": {"summary": "This method failed its check, against internal photoemission from one group on 12 channels and photoemission from seven groups on silicon. Between channels, a change in the insulator's conduction edge over the channel's valence edge was 0.68 eV off (root mean square), where 0.5 was allowed and predicting no change gives 0.70. A change of insulator was 0.69 eV off for electrons, against 0.64, and 0.87 for holes, against 0.92. Without silica, both were about twice as far off as predicting no change. Against internal photoemission, the conduction edges of insulators other than silica lay 0.5 eV too low on silicon, on average, and 0.5 eV too high on germanium. Barriers for holes were 0.7 eV too high on average, and Al₂O₃'s and HfO₂'s on silicon 0.9 to 2.3 eV too high. Nine of the alloy channels weren't compared, SiGe among them. The channel's gap, which the barrier for electrons subtracts, is unchecked, as are the density, the permittivity and the bonds.", "properties": {}}, "caveats": ["By our own rule, a cell is partly crystallised if its cations' strongest Bragg peak is over half a perfect crystal's. Glassy ones have 0.15 to 0.4 of it, and some lie between.", "The hybrid's gaps of these glasses can miss those of real films by about 2 eV either way. Silica's is 9.9 eV against a measured 8.9 (Afanas'ev and Stesmans, 2000)."], "quench_ps": 14.4, "partly_crystallised": false, "density_g_cm3": 2.6, "optical_permittivity_zz": 2.389, "gap_ev": {"r2scan": 4.326, "hse06": 5.408, "dielectric_dependent_pbe0": 7.861, "dielectric_dependent_pbe0_with_vibrations": 7.407}, "cations": {"Al": {"anions_around": 4.281, "median_bond_angstrom": 1.787}, "Si": {"anions_around": 4.0, "median_bond_angstrom": 1.618}}, "largest_force_left_ev_angstrom": 0.03, "structure_from_learned_potential": {"lattice_angstrom": [[11.679, 0.0, 0.0], [0.0, 11.679, 0.0], [0.0, 0.0, 11.679]], "sites_fractional": [["Al", 0.4429, 0.8504, 0.419], ["Al", 0.5672, 0.572, 0.0056], ["O", 0.6228, 0.7825, 0.736], ["Al", 0.6525, 0.4295, 0.4754], ["O", 0.8652, 0.1516, 0.308], ["O", 0.4684, 0.1679, 0.9052], ["O", 0.7199, 0.7488, 0.3074], ["Si", 0.9851, 0.8511, 0.2401], ["Si", 0.9332, 0.8076, 0.7675], ["O", 0.7976, 0.3436, 0.8199], ["Al", 0.8583, 0.2571, 0.1969], ["O", 0.6301, 0.8404, 0.1222], ["Al", 0.674, 0.1219, 0.6257], ["O", 0.3312, 0.4628, 0.7419], ["O", 0.5421, 0.183, 0.5966], ["O", 0.6745, 0.9764, 0.6509], ["Al", 0.446, 0.5047, 0.4338], ["Si", 0.2704, 0.534, 0.6442], ["O", 0.8599, 0.8584, 0.1801], ["Si", 0.9353, 0.3476, 0.774], ["O", 0.9327, 0.2177, 0.0767], ["O", 0.8749, 0.1188, 0.884], ["O", 0.9299, 0.2597, 0.6601], ["O", 0.963, 0.4719, 0.7307], ["O", 0.4681, 0.5543, 0.897], ["Si", 0.6969, 0.7005, 0.8184], ["O", 0.2974, 0.1836, 0.0623], ["O", 0.3078, 0.7061, 0.1737], ["Al", 0.6813, 0.4274, 0.754], ["O", 0.6742, 0.2098, 0.9906], ["O", 0.4458, 0.9733, 0.7491], ["Al", 0.0391, 0.153, 0.614], ["Al", 0.7568, 0.2024, 0.8669], ["O", 0.72, 0.3087, 0.1795], ["O", 0.5279, 0.0593, 0.1159], ["Al", 0.7191, 0.862, 0.5575], ["O", 0.1988, 0.6393, 0.7007], ["O", 0.5354, 0.3689, 0.7783], ["Al", 0.5754, 0.0876, 0.9836], ["Al", 0.2025, 0.7872, 0.0965], ["O", 0.2592, 0.0049, 0.8896], ["O", 0.2574, 0.8489, 0.7464], ["O", 0.3487, 0.2182, 0.6991], ["Al", 0.4983, 0.2155, 0.4553], ["O", 0.0657, 0.0764, 0.7296], ["Al", 0.1098, 0.0048, 0.844], ["O", 0.6524, 0.1662, 0.7689], ["Si", 0.2189, 0.5294, 0.2997], ["O", 0.8097, 0.952, 0.4655], ["O", 0.5144, 0.6065, 0.139], ["O", 0.3661, 0.5342, 0.3029], ["O", 0.7684, 0.3691, 0.4068], ["O", 0.9675, 0.3681, 0.4753], ["Al", 0.7516, 0.0783, 0.3857], ["O", 0.1576, 0.2397, 0.5697], ["Al", 0.8751, 0.6821, 0.439], ["O", 0.6472, 0.4435, 0.008], ["O", 0.2541, 0.0408, 0.5899], ["O", 0.0721, 0.7717, 0.1752], ["Al", 0.4915, 0.2116, 0.7455], ["Al", 0.1163, 0.3677, 0.5019], ["Al", 0.9588, 0.9243, 0.5145], ["O", 0.15, 0.472, 0.6021], ["Al", 0.1569, 0.7434, 0.8156], ["O", 0.5991, 0.1413, 0.3675], ["Si", 0.635, 0.3232, 0.0743], ["Al", 0.2284, 0.0549, 0.0387], ["O", 0.4269, 0.8455, 0.9298], ["O", 0.8716, 0.5763, 0.3426], ["O", 0.0113, 0.2927, 0.8754], ["O", 0.9525, 0.371, 0.2386], ["O", 0.2316, 0.9324, 0.1105], ["O", 0.5883, 0.5634, 0.4487], ["O", 0.8195, 0.7663, 0.8351], ["O", 0.0324, 0.877, 0.8388], ["O", 0.104, 0.856, 0.5395], ["O", 0.0297, 0.9744, 0.2775], ["O", 0.9684, 0.7965, 0.3823], ["O", 0.1731, 0.6385, 0.3668], ["O", 0.5169, 0.3679, 0.4439], ["O", 0.1951, 0.7386, 0.9542], ["Al", 0.8927, 0.4373, 0.3564], ["O", 0.0144, 0.6936, 0.7598], ["Si", 0.289, 0.1719, 0.5834], ["Si", 0.4006, 0.2496, 0.0044], ["Si", 0.9773, 0.1797, 0.9552], ["O", 0.8952, 0.8655, 0.646], ["O", 0.36, 0.3574, 0.9293], ["Si", 0.4231, 0.4412, 0.84], ["Si", 0.3528, 0.9139, 0.8345], ["O", 0.328, 0.8166, 0.5033], ["O", 0.0855, 0.0915, 0.9703], ["O", 0.7717, 0.1676, 0.5235], ["O", 0.4991, 0.2957, 0.0941], ["O", 0.6938, 0.9792, 0.2752], ["O", 0.4802, 0.7205, 0.3339], ["O", 0.621, 0.9618, 0.9091], ["O", 0.1705, 0.4723, 0.1835], ["O", 0.9983, 0.6428, 0.5325], ["Al", 0.5866, 0.9254, 0.7619], ["Al", 0.0979, 0.7305, 0.4523], ["O", 0.6323, 0.7027, 0.9459], ["O", 0.5805, 0.8345, 0.4896], ["Si", 0.4205, 0.6542, 0.2252], ["O", 0.3547, 0.5474, 0.5391], ["Al", 0.566, 0.8391, 0.9914], ["O", 0.1057, 0.2093, 0.2894], ["Al", 0.6272, 0.7083, 0.416], ["Al", 0.1047, 0.3486, 0.2456], ["Al", 0.0443, 0.5791, 0.6631], ["Al", 0.548, 0.0351, 0.2599], ["O", 0.3517, 0.2052, 0.4656], ["O", 0.1806, 0.4123, 0.376], ["O", 0.7023, 0.5696, 0.7799], ["O", 0.7174, 0.3919, 0.61], ["O", 0.7556, 0.7162, 0.521], ["Al", 0.0127, 0.1066, 0.3363], ["Si", 0.7263, 0.8528, 0.2186], ["O", 0.004, 0.0728, 0.4905], ["Al", 0.2441, 0.8951, 0.5917], ["Al", 0.835, 0.3063, 0.5373], ["O", 0.443, 0.9658, 0.3316]]}, "structure_after_r2scan": {"lattice_angstrom": [[11.392, -0.038, -0.2], [-0.038, 11.868, 0.027], [-0.2, 0.027, 11.684]], "sites_fractional": [["Al", 0.438, 0.8568, 0.4144], ["Al", 0.5661, 0.5701, 0.0129], ["O", 0.6175, 0.7859, 0.7459], ["Al", 0.6778, 0.4518, 0.4562], ["O", 0.8679, 0.1415, 0.305], ["O", 0.4722, 0.1652, 0.9067], ["O", 0.7263, 0.7441, 0.315], ["Si", 0.9822, 0.8434, 0.2295], ["Si", 0.9287, 0.8036, 0.7813], ["O", 0.7991, 0.3505, 0.8158], ["Al", 0.8645, 0.2523, 0.2017], ["O", 0.6148, 0.8361, 0.1322], ["Al", 0.6768, 0.1187, 0.631], ["O", 0.333, 0.4558, 0.737], ["O", 0.552, 0.1955, 0.5974], ["O", 0.6737, 0.9762, 0.6557], ["Al", 0.4505, 0.5012, 0.4331], ["Si", 0.2735, 0.5308, 0.6401], ["O", 0.8503, 0.8574, 0.1715], ["Si", 0.9415, 0.3579, 0.777], ["O", 0.9442, 0.2234, 0.0817], ["O", 0.8792, 0.1338, 0.8818], ["O", 0.9415, 0.2661, 0.6685], ["O", 0.9665, 0.4818, 0.7358], ["O", 0.4639, 0.5462, 0.9026], ["Si", 0.6887, 0.6963, 0.8241], ["O", 0.299, 0.1793, 0.0587], ["O", 0.3048, 0.7087, 0.169], ["Al", 0.6822, 0.4326, 0.7423], ["O", 0.6793, 0.2167, 0.992], ["O", 0.4462, 0.9781, 0.7468], ["Al", 0.0416, 0.1596, 0.6118], ["Al", 0.7575, 0.2147, 0.8679], ["O", 0.7253, 0.3074, 0.1838], ["O", 0.5401, 0.0669, 0.1208], ["Al", 0.7264, 0.865, 0.5658], ["O", 0.2089, 0.6382, 0.6944], ["O", 0.5407, 0.3665, 0.7804], ["Al", 0.5841, 0.0881, 0.9874], ["Al", 0.2017, 0.7893, 0.0847], ["O", 0.2505, 0.0069, 0.875], ["O", 0.2544, 0.8511, 0.736], ["O", 0.353, 0.2108, 0.6988], ["Al", 0.5117, 0.2273, 0.4532], ["O", 0.0423, 0.0425, 0.6987], ["Al", 0.0916, 0.004, 0.8362], ["O", 0.6531, 0.1596, 0.7749], ["Si", 0.2166, 0.5278, 0.3009], ["O", 0.8211, 0.9537, 0.4782], ["O", 0.5141, 0.6054, 0.1447], ["O", 0.3658, 0.54, 0.3035], ["O", 0.7655, 0.3397, 0.4056], ["O", 0.9688, 0.364, 0.4806], ["Al", 0.7589, 0.0744, 0.3929], ["O", 0.1642, 0.2421, 0.5732], ["Al", 0.8557, 0.6818, 0.4266], ["O", 0.6519, 0.4472, 0.0178], ["O", 0.2546, 0.0425, 0.5799], ["O", 0.066, 0.7753, 0.1513], ["Al", 0.4983, 0.2123, 0.7472], ["Al", 0.1205, 0.3678, 0.5037], ["Al", 0.9642, 0.9491, 0.5587], ["O", 0.1461, 0.475, 0.6], ["Al", 0.1743, 0.7349, 0.8049], ["O", 0.6054, 0.1377, 0.3737], ["Si", 0.6388, 0.3256, 0.077], ["Al", 0.2302, 0.0536, 0.026], ["O", 0.4231, 0.8507, 0.9245], ["O", 0.8089, 0.5433, 0.3941], ["O", 0.0194, 0.3056, 0.8826], ["O", 0.952, 0.3748, 0.2456], ["O", 0.2327, 0.9319, 0.0955], ["O", 0.5854, 0.5729, 0.4512], ["O", 0.8214, 0.7447, 0.8449], ["O", 0.0103, 0.8849, 0.8598], ["O", 0.0909, 0.857, 0.5333], ["O", 0.0298, 0.9612, 0.28], ["O", 0.9637, 0.7627, 0.3493], ["O", 0.1666, 0.6339, 0.3651], ["O", 0.5324, 0.3753, 0.432], ["O", 0.2008, 0.7369, 0.9452], ["Al", 0.8842, 0.4232, 0.3639], ["O", 0.0242, 0.7053, 0.7522], ["Si", 0.2965, 0.1711, 0.5778], ["Si", 0.4025, 0.2455, 0.0013], ["Si", 0.9835, 0.1921, 0.958], ["O", 0.882, 0.8649, 0.6629], ["O", 0.3575, 0.3483, 0.9216], ["Si", 0.4251, 0.4347, 0.84], ["Si", 0.3494, 0.9197, 0.8266], ["O", 0.3191, 0.8199, 0.4936], ["O", 0.0881, 0.0995, 0.957], ["O", 0.7838, 0.1597, 0.5381], ["O", 0.5, 0.2979, 0.0931], ["O", 0.6929, 0.9703, 0.2876], ["O", 0.4793, 0.7302, 0.3313], ["O", 0.6248, 0.9601, 0.9174], ["O", 0.1688, 0.4676, 0.1846], ["O", 0.9906, 0.6428, 0.5241], ["Al", 0.5887, 0.9277, 0.7679], ["Al", 0.0877, 0.7306, 0.4435], ["O", 0.6271, 0.7008, 0.9518], ["O", 0.5789, 0.8429, 0.4905], ["Si", 0.4191, 0.6574, 0.2255], ["O", 0.3568, 0.54, 0.5358], ["Al", 0.5633, 0.8374, 0.9934], ["O", 0.104, 0.2051, 0.2852], ["Al", 0.6212, 0.7158, 0.4232], ["Al", 0.1068, 0.3443, 0.2474], ["Al", 0.0413, 0.5851, 0.6569], ["Al", 0.5486, 0.0365, 0.2647], ["O", 0.3602, 0.2119, 0.4646], ["O", 0.1848, 0.4098, 0.3782], ["O", 0.6856, 0.5704, 0.7784], ["O", 0.7281, 0.404, 0.6024], ["O", 0.7535, 0.7231, 0.5264], ["Al", 0.0191, 0.0949, 0.3336], ["Si", 0.7213, 0.8498, 0.2242], ["O", 0.0102, 0.0815, 0.4876], ["Al", 0.238, 0.8987, 0.5812], ["Al", 0.8335, 0.3019, 0.5424], ["O", 0.4356, 0.9707, 0.3275]]}, "run_times": ["r²SCAN and HSE06 on the channel's crystal in our DFT code (8 atoms): 26 s on 16 vCPUs (Intel Xeon).", "melt and quench of the insulator on the channel with PET-MAD, 10 runs (239 atoms): 559 to 1,452 s each on 16 vCPUs (AMD EPYC, Intel Xeon).", "r²SCAN relaxation of the stack in our DFT code, 10 runs (239 atoms): 75 to 259 s each on 16 vCPUs (AMD EPYC, Intel Xeon).", "melt, quench and vibrations of the glass with PET-MAD, on its energy's gradient, 6 runs (122 atoms): 3,114 to 6,176 s each on 4 vCPUs (AMD EPYC, Intel Xeon).", "r²SCAN relaxation of the glass in our DFT code, 6 runs (122 atoms): 150 to 490 s each on 16 vCPUs (AMD EPYC, Intel Xeon).", "levels of the glass in our DFT code, once with HSE06 and twice with dielectric-dependent PBE0, 6 runs (122 atoms): 171 to 415 s each on 16 vCPUs (AMD EPYC, Intel Xeon)."]}